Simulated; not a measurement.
{"formula": "LiNiFeF6", "space_group": "P4_2nm", "property": "relaxed structure and formation energy", "method": {"name": "r²SCAN+U (U = 2.4 eV on Ni and 2.5 eV on Fe)", "program": "dft", "known_error": "On oxides and halides with a U in our tests, it missed measured formation enthalpies by 0.03 eV per atom and volumes by 1% on average. Its competing phases and elements may have used any of our builds. Put on one zero, their energies agreed within 0.13 meV per atom in nine of ten, but about one magnetic run in fifty ended in another state."}, "notes": ["A learned potential took the relaxation's first steps, and DFT finished it. No distortion of lower symmetry was looked for, except any that an order of spins or orbitals brings, so the crystal may be unstable against one.", "The hull is built from a list of measured and predicted phases of these elements, in the same method. Most of those were relaxed by a learned potential and then loosely by DFT, which in a few left the potential's cell as it was.", "The energies of the metals with a U, and of O₂, F₂ and Cl₂, each have a shift that is fitted to measured formation enthalpies.", "In our tests on fluorides of Cr and Co, the method favoured the metal's higher valence by about 0.2 eV per metal atom, which bears on the energy above the hull.", "A label such as F1 counts that element's sites, in the structure's order.", "The formation energy is relative to bcc Li, Ni's fitted energy, Fe's fitted energy and F₂'s fitted energy.", "Our list of phases has no other structure of this formula, so none was compared.", "In our tests on five chlorides and bromides, the gap in r²SCAN with a U was up to 1.5 eV too narrow. We have tested no fluoride, whose gap may be several eV too narrow.", "r²SCAN+U can choose the wrong magnetic order, or give one to a crystal that really has none."], "values": {"formation_energy_eV_per_atom": -2.663, "energy_above_hull_meV_per_atom": 0, "band_gap_eV": 3.3, "gap_is_direct": false, "least_direct_gap_eV": 3.56, "density_g_per_cm3": 4.0, "volume_Å3_per_atom": 10.86, "magnetic_order": "ferrimagnetic", "kind_of_order_is_decided_in_this_method": true, "net_moment_μB_per_formula_unit": 3.0, "dimensions_of_bonding": 3, "is_polar": true, "nearest_neighbours_Å": {"Fe–F": 1.94, "Ni–F": 1.99, "Li–F": 2.01}, "neighbours": {"Li": "6 F (2 at 2.01, 2 at 2.02 and 2 at 2.04 Å) [LiF₆ octahedron, angles 78 to 99°]", "Ni": "6 F (2 at 1.99, 2 at 2.00 and 2 at 2.02 Å) [NiF₆ octahedron, angles 78 to 99°]", "Fe": "6 F (4 at 1.94 and 2 at 1.95 Å) [FeF₆ octahedron, angles 81 to 98°]", "F1": "1 Fe at 1.95 Å, 1 Li at 2.01 Å and 1 Ni at 2.02 Å", "F2": "1 Fe at 1.94 Å, 1 Ni at 1.99 Å and 1 Li at 2.04 Å", "F3": "1 Fe at 1.94 Å, 1 Ni at 2.00 Å and 1 Li at 2.02 Å"}, "shortest_distances_of_other_pairs_Å": {"Li–Ni": 2.99, "Li–Fe": 3.03, "Ni–Fe": 3.05}, "lowest_mixture_of_other_formulas": [{"formula": "LiFeF4", "space_group": "Pbcn", "share_of_atoms": 0.667, "formation_energy_eV_per_atom": -2.828, "structure_is_from": "our own calculations"}, {"formula": "NiF2", "space_group": "P4_2/mnm", "share_of_atoms": 0.333, "formation_energy_eV_per_atom": -2.309, "structure_is_from": "the Materials Project"}], "energy_above_that_mixture_meV_per_atom": -8}, "structure": {"cell": {"a": 4.642, "c": 9.071}, "sites": [["Li", "2a", 0, 0, 0], ["Ni", "2a", 0, 0, 0.3301], ["Fe", "2a", 0, 0, 0.6661], ["F", "4c", 0.1941, 0.1941, 0.503], ["F", "4c", 0.1966, 0.1966, 0.8257], ["F", "4c", 0.204, 0.204, 0.1667]], "relaxed_in": "r²SCAN+U (U = 2.4 eV on Ni and 2.5 eV on Fe)", "before_relaxation": {"source": "a calculated one from the Alexandria database", "space_group": "P4_2nm", "cell": {"a": 4.705, "c": 9.193}, "sites": [["Li", "2a", 0, 0, 0], ["Ni", "2a", 0, 0, 0.3304], ["Fe", "2a", 0, 0, 0.666], ["F", "4c", 0.1926, 0.1926, 0.5038], ["F", "4c", 0.1959, 0.1959, 0.8253], ["F", "4c", 0.2046, 0.2046, 0.1668]]}}, "notes_on_the_results": {"notes": ["Through its 6 F, Li shares edges with 1 Ni and 1 Fe, and corners with 4 Ni and 4 Fe. Through its 6 F, Ni shares edges with 1 Li and 1 Fe, and corners with 4 Li and 4 Fe. Through its 6 F, Fe shares edges with 1 Li and 1 Ni, and corners with 4 Li and 4 Ni.", "The relaxed crystal is itself among the listed phases, one from Alexandria.", "Occupations of the d shells' natural orbitals, out of 1 for each spin, with U = 2.5 eV on Fe and 2.4 eV on Ni: Ni, majority 1.00 × 4, 0.99 and minority 1.00 × 3, 0.10 × 2; Fe, majority 0.99 × 5 and minority 0.20 × 2, 0.08 × 2, 0.07.", "The band gap runs from the top of the valence bands at Γ in the majority spin to the bottom of the conduction bands at Γ in the other. The least direct gap within one spin lies at a point near k = (0.43, 0, 0). Here k is in the reciprocal axes of the conventional cell."]}, "run_times": {"relaxation_and_ground_state": ["The learned potential PET-OMat, first guess at the structure, which DFT may not use (18 atoms): 7 s on 4 vCPUs (AMD EPYC).", "r²SCAN+U single point, 16 runs: from 11 s (18 atoms, 75 k-points, light settings) to 48 s (18 atoms, 192 k-points, spin-polarised) on 4 vCPUs (Intel Xeon), summing to 7.5 min.", "r²SCAN+U single point, 6 runs (spin-polarised): from 8 s to 28 s (both of those: 36 atoms, 32 k-points, light settings) on 16 vCPUs, summing to 1.8 min.", "r²SCAN+U relaxation, 3 runs (18 atoms, 75 k-points, spin-polarised): from 18 s (5 steps) to 26 s (4 steps) on 16 vCPUs (Intel Xeon), summing to 62 s.", "r²SCAN+U single point with band energies, 2 runs (18 atoms, 192 k-points, spin-polarised): 8 s (bands at 10 k-points) and 46 s (bands at 60 k-points) on 16 vCPUs.", "Together these used 89 vCPU-minutes."]}}